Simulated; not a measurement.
{"formula": "KCuScSe3", "space_group": "P2_1/m", "property": "orbital make-up of the electronic states", "method": {"name": "r²SCAN+rVV10, with Löwdin's projections of the states", "program": "our DFT code", "known_error": "In our tests on 61 crystals, our DFT code and VASP agreed within 0.05 eV on a centre and 1 point on a share nine times in ten, but another choice of orbitals often changes a share by 10 to 60% of itself, and typically moves a centre by 0.1 eV, or by 0.3 for an early metal's d and 0.7 for a metal's p."}, "notes": ["Our DFT code projects the states on free atoms' orbitals, made orthogonal by Löwdin's method, and our own script averages over energy, so counts and shares are approximate.", "A shell's centre is the mean energy of the middle 80% of its filled states, over all its element's atoms, and its marks are the means around their 10% and 90% points. Its count includes its share of the bonds, so a formally empty shell has one too.", "Energies are from the Fermi level, and states are counted down to −12 eV, or −17 for K 3p, Sc 3d and Se 4p. A shell may have gaps between its marks, so its centre is a mean and needn't be a level. Weight in a distant band can pull a mark far out, and the centre too.", "Densities of states are of both spins, and are converged to about 5%, except beside narrow peaks and in dips. Those at the Fermi level are averaged over about 0.1 eV, so beside a steep edge they take in its tail.", "The empty d shell of K isn't projected on, though those of Ca, Sr and Ba are. So the other atoms' figures take in part of that weight, and can read up to about a fifth higher than they would beside one of those three.", "The rest of the states lies in shells that aren't named, such as most elements' outer s, or in no orbital, as between the atoms. Most metals' empty p shells aren't projected on, so their neighbours' counts and shares take in part of that weight.", "The d shell of Sc is wide enough to take in part of the neighbours' states, so its weight in the filled states and at the Fermi level can be too high.", "These states are calculated without spin–orbit coupling, which would split Se 4p."], "values": {"filled_shells": {"K 3p": {"electrons_per_atom": 6.0, "centre_eV": -13.4, "lower_mark_eV": -13.6, "upper_mark_eV": -13.0}, "Cu 3d": {"electrons_per_atom": 9.6, "centre_eV": -2.44, "lower_mark_eV": -3.7, "upper_mark_eV": -0.8}, "Sc 3d": {"electrons_per_atom": 1.7, "centre_eV": null, "lower_mark_eV": null, "upper_mark_eV": -0.8}, "Se 4p": {"electrons_per_atom": 4.8, "centre_eV": -2.17, "lower_mark_eV": -4.1, "upper_mark_eV": -0.5}}, "states_at_the_fermi_level_per_eV_per_atom": 0.45, "mean_states_per_eV_per_atom_in_ranges_from_the_fermi_level": {"−1.5 to 0 eV": 0.92, "−0.3 to 0 eV": 0.59, "0 to 0.3 eV": 0.31, "0 to 1.5 eV": 0.11}, "shares_at_the_fermi_level_percent": {"Se 4p": 66, "Cu 3d": 25, "Sc 3d": 5, "the rest": 3}, "states_at_the_fermi_level_per_eV_per_atom_of_its_element": {"Cu 3d": 0.67, "Sc 3d": 0.15, "Se 4p": 0.59}}, "structure": {"cell": {"a": 8.833, "b": 3.838, "c": 9.4, "beta": 111.71}, "sites": [["K", "2e", 0.2122, 0.25, 0.2414], ["Cu", "2e", 0.0817, 0.25, 0.598], ["Sc", "2e", 0.6751, 0.25, 0.1433], ["Se", "2e", 0.1143, 0.25, 0.8622], ["Se", "2e", 0.5324, 0.25, 0.8377], ["Se", "2e", 0.7877, 0.25, 0.4628]], "relaxed_in": "r²SCAN+rVV10", "starting_structure": "a calculated one from the Alexandria database"}, "ground_state": {"method": "r²SCAN+rVV10", "program": "our DFT code", "energy_above_hull_meV_per_atom": 30, "magnetic_order": "none"}, "notes_on_the_results": {"notes": ["Part of Sc 3d lies far down, among the s bands, which pull its lower mark down to −8.2 eV, and can pull its centre too, which comes out at −2.15 eV, so neither is given as a value.", "Within 1.5 eV of the Fermi level the density of states, per eV and atom and averaged over about 0.1 eV, is highest (1.51) at −1.35 eV. Within 1.5 eV of the Fermi level it is lowest (0.000) at +1.40 eV."]}, "run_times": {"this_property": ["Our DFT code, r²SCAN+rVV10 single point with density of states (12 atoms, 180 k-points, 1,088-point k-mesh for the density of states): 79 s on 16 vCPUs (Intel Xeon)."]}}